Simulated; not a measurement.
{"formula": "WSe2", "space_group": "P6_3/mmc", "property": "the optical frequencies, with the atoms that move in each", "method": {"name": "lattice dynamics at Γ, starting from the crystal as relaxed in r²SCAN+D4", "program": "our DFT code", "run_in": "r²SCAN+D4", "as_run": ["Our DFT code calculated the vibrations at Γ from displacements in r²SCAN+D4, for the relaxed crystal."], "in_general": "The harmonic frequencies at the zone centre of the primitive cell are calculated in the ground state's own method and magnetic order, for a metal or an insulator. They leave out the longitudinal shift, anharmonicity and the rest of the zone, so they can't show that a crystal is stable. Against 15 or more crystals' measurements, r²SCAN's and HSE06's highest frequency was typically 2 or 3% off, more if soft. Our DFT code gives the force constants, or VASP the forces on displaced atoms, from which our own scripts take them. The scripts impose the crystal's symmetry and the acoustic sum rule, and find the modes."}, "notes": ["Our DFT code calculated the vibrations at Γ from displacements in r²SCAN+D4, for the relaxed crystal."], "structure": {"cell": {"a": 3.303, "c": 13.226}, "sites": [["W", "2c", "1/3", "2/3", 0.25], ["Se", "4f", "1/3", "2/3", 0.6242]], "relaxed_in": "r²SCAN+D4", "starting_structure": "a measured one from the Crystallography Open Database"}, "values": {"lowest_optical_vibration_at_Γ_in_cm⁻¹": 20, "highest_vibration_at_Γ_without_the_longitudinal_shift_in_cm⁻¹": 310}, "notes_on_the_results": {"notes": ["Optical vibrations at Γ in cm⁻¹, each with the element that has the largest share of its kinetic energy: 20 (×2, 54% W), 35 (55% W), 175 (×2, 100% Se), 176 (×2, 100% Se), 248 (×2, 54% Se), 248 (×2, 54% Se), 251 (100% Se), 255 (100% Se), 308 (54% Se), 310 (55% Se). In a polar crystal these are the transverse frequencies.", "Each element's frequency in cm⁻¹, if one of its atoms moved in every primitive cell, all in step, with the other atoms held, as a root mean square over sites and directions: W 183 and Se 202. That leaves out the forces between an atom and its own copies, the nearest 3.3 Å away, so an atom that moved alone could be far faster. The root mean square of all the frequencies at Γ, with the three acoustic ones as zero, is 196 cm⁻¹."]}, "run_times": {"this_calculation": ["Our DFT code, r²SCAN+D4 finite-difference Γ-point phonons with their ground state (6 atoms, 128 k-points): 54 s on 4 vCPUs (Intel Xeon)."]}}